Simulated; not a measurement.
{"title": "A matched pair for the selective deposition of Ru: Ru(tmm)(CO)₃, with SiMe₂(NMe₂)₂ as the inhibitor, on Ru(0001) and on Ta₂O₅", "precursor": "Ru(tmm)(CO)₃ [tricarbonyl(trimethylenemethane)ruthenium]", "inhibitor": "SiMe₂(NMe₂)₂ [bis(dimethylamino)dimethylsilane]", "co-reactant": "H₂ [hydrogen]", "series": ["Selective deposition: Ru(tmm)(CO)₃ [tricarbonyl(trimethylenemethane)ruthenium], after each inhibitor, on two surfaces. The first is bare Ru(0001), and the second is amorphous Ta₂O₅ with 4.7 OH per nm²", "Selective deposition: Ru(tmm)(CO)₃ [tricarbonyl(trimethylenemethane)ruthenium], after SiMe₂(NMe₂)₂ [bis(dimethylamino)dimethylsilane], on two surfaces. The first is bare Ru(0001), and the second is each member in turn"], "method": "Plane-wave PAW DFT, on periodic slabs. Learned potentials quenched any glass and proposed the poses and paths, and r²SCAN+rVV10 refined the lowest, so it gives the structures, bond lengths and charges. The other functionals' energies are single points on those structures, with hybrids only where the slab has a gap. A lower pose or path may exist, and only a few sorts of first reaction were searched. On a layer those were up to three sorts at what is left of the surface, and one attack on the inhibitor.", "known_errors": "Such calculations failed our test of whether they predict a measured selectivity. A kinetic rule, which we fixed beforehand, turned their energies into a call of growth on one surface, on the other, or with no selectivity. It was right for 22 of 50 published cases (44%), where always saying “no selectivity” is right for 25. Of the 25 selective cases it got 6 and had 3 backwards, and it called 9 of the other 25 selective. Where all the functionals agreed it was right for 19 of 38. On 24 further cases it got 11, as does that same guess. This tests the slabs, the energies and that rule together, and says nothing of any one energy's accuracy. The simpler comparisons of rates that are given here weren't tested themselves, and neither they nor the methods' agreement should be read as a forecast of whether or where a film grows. Each surface is one small, ideal patch, which is taken to stay as it is. A rate is that of the most reactive site that was found, however scarce, so a face with few such sites can seem as reactive as one with many. Steps, grain boundaries, dirt, later reactions, the precursor's decomposition in the gas and the growth of nuclei are left out, so a ratio of first steps' rates isn't a film's selectivity. This method's transition states missed our check against measurements: r²SCAN+rVV10 put 18 of 19, mostly of small molecules on silicon and metals, lower against the gas than experiments do, and was off by 0.38 eV on average (76% of their mean size, or 3.7 decades in a rate at 250 °C), and rev-vdW-DF2 by 0.30 eV (59%). A second check judged r²SCAN+rVV10's mean errors by pass marks that we fixed beforehand. Its measurements are mostly of small molecules, and its desorptions mostly of weakly bound ones, near 200 K. The 55 free-energy barriers to desorption from metals were 22% off, mostly too high, which passes, but is no better than guessing one value for all (rev-vdW-DF2 was 30% off, mostly too low, and misses). Without Au and Ag r²SCAN+rVV10's error is 32%, which would miss. The 31 on bare oxides and graphite were 18% off, which passes (rev-vdW-DF2 was 29% off, and misses). The 20 prefactors of desorption were 1.5 decades off, mostly too high, which only just passes, but is no better than guessing one value for all. The 16 free-energy barriers to a first reaction on metals were 26% off, mostly too low, which misses (rev-vdW-DF2 was 26% off, mostly too low, and misses). The 14 free-energy barriers to a layer's decomposition on metals were 51% off, mostly too high, which misses, and is no better than guessing one value for all (rev-vdW-DF2 was 50% off, and misses). The worst was four times too high, in a perfect layer that left its fragments no free site, and 3 more layers gave no value. The 10 chances that a precursor reacts at a collision were 4.2 decades off, too high in 8, which misses, and is no better than guessing one value for all (rev-vdW-DF2 was 4.0 decades off, too high in 8, and misses). About half of those references are our estimates from the dose that saturates a face, whereas the calculation is for its best site. The 12 chances that H₂ or CH₄ reacts at a collision with a metal were 1.6 decades off, too high in 12, which passes (rev-vdW-DF2 was 1.0 decades off, too high in 10, and passes). The 43 full layers' densities were 27% off, which misses. On metals the outcome was right for 42 of 43 molecules that react on heating, and 18 of 27 that leave whole, which misses. Another 5 of its slowest cases hadn't ended. No rate was checked for a precursor of Mo, Ru or Hf, on a native oxide, or for any precursor on a layer. The Ta₂O₅ slab isn't in its lowest form. The values here count from the slab as it was prepared, unless they say otherwise.", "definitions": "Energies are electronic ones, in eV, with no zero-point term. A binding energy, a top and a reaction energy count from the surface and the molecule apart, and are negative where they lie lower. A reaction's top is its highest saddle, or what stands in for one, and its products may lie higher still. Its barrier is that top above the whole molecule's bound state, as it's given. No barrier was searched between that state and the gas or a path's start, so the desorption barrier is taken as the binding's size. A reaction's values are those of the site where its path was followed, and its product may lie lower at another. A table of the fastest reaction's rates takes each method's own fastest at each temperature. But on a layer each reaction's way in from the gas was followed too, and gives the top where it's the harder step. A layer's loss counts from the intact layer, with any co-reactant apart. It's that of one of the better-held molecules, so a weaker one may go sooner, and the last ones later. A method that has no value for it is given r²SCAN+rVV10's in the fates. Those and the uptakes are a freshly dosed layer's, before any co-reactant. A star marks what is bound to the surface, and ·H a molecule or ligand that has taken up a hydrogen.", "rates": {"about": "Rates are by transition-state theory, from each named method's energies on r²SCAN+rVV10's structures, with a value for each temperature. The spread is the range of the methods' logarithms. rev-vdW-DF2 and optB88-vdW are close kin, so their agreement shows little. Gases are ideal, with their translation, rigid rotation, symmetry number and spin. Calculated vibrations are r²SCAN+rVV10's harmonic ones, of the whole molecule and of the surface's light atoms that it engages. A small imaginary one counts as real, and any under 50 cm⁻¹ is raised to that. Estimated vibrations come from a rule of ours, which turns a gas's rigid motions into soft vibrations and is fitted to calculated ones, so their prefactors are only typical ones. On 919 calculated states, most of them outside that fit, it misses the free energy's thermal part by 12% on average (about 13-fold in a rate at 280 °C), and by far more with bulky ligands, so it's shifted to match a like calculated state where there is one. For a bulky precursor that is bonded or reacting on an insulator's layer, that shift instead comes from fits of ours to how tightly its structure is held, made on about 4,000 calculated states. With each face left out in turn, they miss those states' thermal part by 5% on average (about threefold in a rate at 250 °C). They're less sure in the most crowded states, and at a top that is no saddle. On a conductor's layer the same fits are used, and are less sure, since they were made on insulators. They're corrected there by half of their mean miss on the clean face, for that precursor or else for others. Every site is taken to cover 0.2 nm², to match the calculated one, to ignore its neighbours and to trap each molecule that strikes it while it's empty. Desorption follows from that by detailed balance. “At once” marks a constant over kT/h, about 10¹³ s⁻¹, where this theory fails and no spread is given. A reaction's rate is how fast an unreacted site is converted for good, if that were its only reaction. A product can fall back until its by-product leaves, or until a further step uses it up, which is assumed to take a second. Only the time that a site spends unreacted is counted, so a rate can exceed that step's. A reaction with no barrier, whose product lies below the bound molecule, is taken straight from the gas, with no wait as that molecule, so its rate is an upper limit. A layer's group that leaves as a molecule counts as lost only once it's in the gas. An H atom that splits off an arriving molecule on a metal is assumed not to return. The rate includes the wait for a molecule, so it can't exceed the collisions, and methods that all reach that limit may still differ on the barrier. Tunnelling, other conformers and a weakly bound molecule's free gliding are left out, so the spread isn't the whole error. These are single steps on an ideal face, and not rates of growth.", "celsius": [150, 250, 350], "pressures_Pa": {"precursor": 10, "inhibitor": 100, "co-reactant": 100}}, "surfaces": {"Ru(0001)": {"is": "bare Ru(0001)", "work_function_eV": {"r²SCAN+rVV10": 5.15}}, "Ta₂O₅": {"is": "amorphous Ta₂O₅ with 4.7 OH per nm²", "note": "This is one patch of 1.3 nm² of one glass, whose sites differ from each other and from other patches'.", "slab's_band_edges_from_the_vacuum_eV": {"r²SCAN+rVV10": {"highest_filled": -6.63, "lowest_empty": -2.87}, "HSE06-D3(BJ)": {"highest_filled": -7.41, "lowest_empty": -2.54}}}}, "precursor_on_the_clean_surfaces": {"Ru(0001)": {"cell": "1.01 nm², 64 atoms before the gas, 3×3 k-points and 540 eV", "doubts": ["Some of these results are doubtful; see the notes after them."], "whole_molecule": {"held_by": "10 bonds between its C and the face's Ru, 3 bonds between its Ru and the face's Ru and 1 bond between its O and the face's Ru", "shortest_distances_Å": {"its C to the face's Ru": 2.0, "its Ru to the face's Ru": 2.66, "its O to the face's Ru": 2.19}, "its_most_stretched_bond": "Ru–C, by 61%", "bader_charge_of_the_bound_molecule_e": -1.39, "binding_energy_eV": {"r²SCAN+rVV10": -4.17, "rev-vdW-DF2": -3.54, "optB88-vdW": -3.2, "spread": "0.97 eV (23%)"}, "vibrations": "calculated", "desorption": {"log10_prefactor_per_second_at_250_C": 18.9, "log10_rate_constant_per_second": {"r²SCAN+rVV10": [-32.3, -22.5, -15.8], "rev-vdW-DF2": [-24.7, -16.3, -10.7], "optB88-vdW": [-20.7, -13.1, -8.0], "spread": [11.6, 9.4, 7.8]}}}, "fastest_reaction_by_r²SCAN+rVV10_at_250_C": {"equation": "Ru(tmm)(CO)₃ → C₇H₅O₃Ru* + H*, by C–H scission", "doubts": ["Its top is the highest structure on the lowest way through all that DFT's search calculated, and may be no true saddle.", "Some of these results are doubtful; see the notes after them."], "sort": "scission of one of its C–H bonds", "lengths_at_its_top_Å": {"C–H, parting": 1.57}, "bader_charge_of_the_gas's_atoms_at_its_end_e": -1.74, "reaction_energy_eV": {"r²SCAN+rVV10": -4.55, "rev-vdW-DF2": -3.88, "optB88-vdW": -3.49, "spread": "1.06 eV (23%)"}, "vibrations": "calculated", "log10_prefactor_per_second_at_250_C": 13.1, "notes_on_the_results": {"doubts": ["An approximate top stands in for its transition state, so its rate is rough."]}}, "other_reactions": [{"equation": "Ru(tmm)(CO)₃ → Ru(tmm)(CO)₂* + CO*", "doubts": ["Some of these results are doubtful; see the notes after them."], "r²SCAN+rVV10": {"reaction_energy_eV": -4.26}, "notes_on_the_results": {"doubts": ["At 250 °C its product mostly falls back.", "Its top has no imaginary vibration among the atoms that were moved, so it's very flat, or needs more of the face to move.", "Its reaction energy is that of a lower form of the product, to which no way was calculated."]}}], "notes_on_the_results": {"doubts": ["The bound molecule has a bond far longer than in the gas (Ru–C, by 61%), so it's only loosely called whole. Its binding, and the barriers that count from it, are those of a molecule that has already opened or partly come apart."]}}, "Ta₂O₅": {"whole_molecule": {"held_by": "1 hydrogen bond between its O and the face's H", "shortest_distances_Å": {"its O to the face's H": 2.14}, "bader_charge_of_the_bound_molecule_e": 0.0, "binding_energy_eV": {"r²SCAN+rVV10": -0.96, "rev-vdW-DF2": -0.75, "optB88-vdW": -1.06, "HSE06-D3(BJ)": -1.12, "ωB97M-V": -1.04, "spread": "0.37 eV (39%)"}, "vibrations": "calculated", "desorption": {"log10_prefactor_per_second_at_250_C": 17.5, "log10_rate_constant_per_second": {"r²SCAN+rVV10": [7.3, 9.3, 10.6], "rev-vdW-DF2": [9.9, 11.4, 12.4], "optB88-vdW": [6.1, 8.3, 9.8], "HSE06-D3(BJ)": [5.5, 7.8, 9.3], "ωB97M-V": [6.4, 8.5, 10.0], "spread": [4.4, 3.6, 3.1]}}}, "fastest_reaction_by_r²SCAN+rVV10_at_250_C": {"equation": "O–H* + Ru(tmm)(CO)₃ → O–Ru(CO)₃(tmm·H)*", "doubts": ["Some of these results are doubtful; see the notes after them."], "sort": "addition of the face's O–H to its tmm ligand and its Ru", "lengths_at_its_top_Å": {"O–H, parting": 1.45, "H–C, forming": 1.35, "Ru–O, forming": 3.2}, "bader_charge_of_the_gas's_atoms_at_its_end_e": 0.71, "reaction_energy_eV": {"r²SCAN+rVV10": -1.41, "rev-vdW-DF2": -1.19, "optB88-vdW": -1.57, "HSE06-D3(BJ)": -1.49, "ωB97M-V": -1.54, "spread": "0.38 eV (27%)"}, "vibrations": "calculated", "log10_prefactor_per_second_at_250_C": 12.9, "notes_on_the_results": {"doubts": ["A path with a saddle 0.24 eV lower was passed over, for its poorer product or its other stages.", "Its reaction energy is that of a lower form of the product, to which no way was calculated."]}}, "other_reactions": [{"equation": "Ru(tmm)(CO)₃ → Ru(tmm)(CO)₂* + CO", "r²SCAN+rVV10": {"reaction_energy_with_the_by_product_in_the_gas_eV": 0.4}}]}}, "inhibitor_on_the_clean_surfaces": {"Ru(0001)": {"cell": "1.01 nm², 64 atoms before the gas, 3×3 k-points and 510 eV", "whole_molecule": {"held_by": "2 bonds between its N and the face's Ru", "shortest_distances_Å": {"its N to the face's Ru": 2.3}, "its_most_stretched_bond": "Si–N, by 4%", "bader_charge_of_the_bound_molecule_e": 0.05, "binding_energy_eV": {"r²SCAN+rVV10": -2.08, "rev-vdW-DF2": -1.63, "optB88-vdW": -1.66, "spread": "0.45 eV (22%)"}, "vibrations": "calculated", "desorption": {"log10_prefactor_per_second_at_250_C": 20.5, "log10_rate_constant_per_second": {"r²SCAN+rVV10": [-3.6, 1.0, 4.1], "rev-vdW-DF2": [1.7, 5.3, 7.8], "optB88-vdW": [1.4, 5.0, 7.5], "spread": [5.3, 4.3, 3.7]}}}, "fastest_reaction_by_r²SCAN+rVV10_at_250_C": {"equation": "SiMe₂(NMe₂)₂ → C₆H₁₇N₂Si* + H*, by C–H scission", "doubts": ["Some of these results are doubtful; see the notes after them."], "sort": "scission of one of its C–H bonds", "lengths_at_its_top_Å": {"C–H, parting": 1.42}, "bader_charge_of_the_gas's_atoms_at_its_end_e": -0.55, "reaction_energy_eV": {"r²SCAN+rVV10": -2.75, "rev-vdW-DF2": -2.23, "optB88-vdW": -2.15, "spread": "0.60 eV (22%)"}, "vibrations": "calculated", "log10_prefactor_per_second_at_250_C": 12.3, "notes_on_the_results": {"doubts": ["Its reaction energy is that of a lower form of the product, to which no way was calculated."]}}, "other_reactions": [{"equation": "SiMe₂(NMe₂)₂ → SiMe₂(NMe₂)* + NMe₂*", "r²SCAN+rVV10": {"reaction_energy_eV": -2.41}, "notes_on_the_results": {"doubts": ["At 250 °C its product mostly falls back."]}}]}}, "inhibitor_layers": {"Ru(0001)": {"form": "a layer of SiC₆H₁₇N₂ from SiMe₂(NMe₂)₂, held by C–Ru and N–Ru bonds (SiMe₂(NMe₂)₂ → SiC₆H₁₇N₂* + ½ H₂)", "molecules_in_the_cell": 3, "molecules_per_nm2": 1.9, "height_Å": 5.5, "bonds_to_the_face": {"C–Ru": {"for_each_molecule": 1.7, "mean_Å": 2.22}, "N–Ru": {"for_each_molecule": 1.3, "mean_Å": 2.29}}, "share_of_the_face_hidden_from_above": 0.93, "widest_opening_from_above_Å": 1.3, "widest_opening_with_one_missing_Å": 5.4, "loss_by_heat": {"equation": "C₆H₁₇N₂Si* → CH₂* + C₅H₁₅N₂Si*", "doubts": ["Only the scission of one of each molecule's Si–C bonds was searched. Its other bonds may part far sooner.", "Some of these results are doubtful; see the notes after them."], "reaction_energy_eV": {"r²SCAN+rVV10": -0.59, "rev-vdW-DF2": -0.53, "optB88-vdW": -0.32, "spread": "0.27 eV (46%)"}, "vibrations": "calculated and estimated", "log10_rate_of_crossing_its_top_per_molecule_per_second": {"r²SCAN+rVV10": [10.8, 11.1, 11.4], "rev-vdW-DF2": [10.8, 11.2, 11.4], "optB88-vdW": [8.9, 9.6, 10.1], "spread": [1.9, 1.6, 1.3]}, "notes_on_the_results": {"doubts": ["By r²SCAN+rVV10 at 250 °C its product mostly falls back, so its rate of crossing is an upper limit on its decomposing by this path.", "In C₆H₁₇N₂Si* → CH₂* + C₅H₁₅N₂Si* nothing was followed to the gas. Its products were reached by no joined path, and may still lie far above their lowest places. So the molecule may decompose nearly as fast as it crosses that top.", "Its reaction energy is that of a lower form of the product, to which no way was calculated."]}}, "loss_by_H₂": {"equation": "C₆H₁₇N₂Si* + H₂ → SiMe₂(NMe₂)₂ + H*", "doubts": ["Some of these results are doubtful; see the notes after them."], "reaction_energy_with_the_by_product_in_the_gas_eV": {"r²SCAN+rVV10": 0.63, "rev-vdW-DF2": 0.38, "optB88-vdW": 0.56, "spread": "0.25 eV (40%)"}, "vibrations": "calculated", "log10_rate_per_molecule_per_second": {"r²SCAN+rVV10": [0.7, 1.6, 2.1], "rev-vdW-DF2": [0.1, 0.9, 1.4], "optB88-vdW": [-0.5, 0.5, 1.1], "spread": [1.2, 1.1, 1.0]}, "notes_on_the_results": {"doubts": ["The layer is crowded, in that its weakest molecule gains 1.4 eV less than a lone one in r²SCAN+rVV10. Any one molecule's loss can relieve that, so a fast loss may only thin the layer."]}}}}, "precursor_on_a_full_layer": {"Ru(0001)": {"note": "These take the layer as given, though r²SCAN+rVV10 doesn't show it to stay at 150 or 250 or 350 °C.", "cell": "1.57 nm², with 178 atoms in the slab and its layer, 2×2 k-points and a cutoff of 540 eV", "whole_molecule": {"held_by": "no bond or hydrogen bond, going by distances", "shortest_distances_Å": {"its O to an inhibitor's H": 2.48}, "height_of_its_Ru_above_the_undisturbed_layer's_highest_heavy_atom_Å": 1.5, "bader_charge_of_the_bound_molecule_e": -0.04, "binding_energy_eV": {"r²SCAN+rVV10": -0.51, "rev-vdW-DF2": -0.39, "optB88-vdW": -0.63, "spread": "0.24 eV (47%)"}, "vibrations": "estimated", "desorption": {"log10_rate_constant_per_second": {"r²SCAN+rVV10": [12.9, "at once", "at once"], "rev-vdW-DF2": ["at once", "at once", "at once"], "optB88-vdW": [11.4, 12.6, "at once"]}}}, "fastest_reaction_by_r²SCAN+rVV10_at_250_C": {"equation": "Ru(tmm)(CO)₃ → C₇H₅O₃Ru* + H*, by C–H scission", "doubts": ["Some of these results are doubtful; see the notes after them."], "sort": "scission of one of its C–H bonds", "lengths_at_its_top_Å": {"C–H, parting": 1.56}, "reaction_energy_eV": {"r²SCAN+rVV10": -0.39, "rev-vdW-DF2": 0.03, "optB88-vdW": -0.02, "spread": "0.42 eV (108%)"}, "vibrations": "estimated", "log10_prefactor_per_second_at_250_C": 11.5, "notes_on_the_results": {"doubts": ["By r²SCAN+rVV10 at 250 °C its H could return within a second, so its rate holds only if that H is carried off.", "Its saddle wasn't followed down to the reactants and the products.", "The search moved inhibitors by up to 3.2 Å across the face, and the energies include that. No barrier to those moves was calculated, so the layer may block more than this shows."]}}, "other_reactions": [{"equation": "[C₆H₁₇N₂Si]* + Ru(tmm)(CO)₃ → [C₆H₁₇N₂Si]Ru(tmm)(CO)₂* + CO, where the inhibitor's group is in square brackets", "doubts": ["Its by-product was started where a simple model of dispersion holds it well, so it may bind more strongly elsewhere on the surface.", "Some of these results are doubtful; see the notes after them."], "r²SCAN+rVV10": {"reaction_energy_with_the_by_product_in_the_gas_eV": 0.87}, "notes_on_the_results": {"doubts": ["Its saddle wasn't followed down to the reactants and the products."]}}]}, "Ta₂O₅": {"note": "These take the layer as given, though r²SCAN+rVV10 doesn't show it to stay at 250 or 350 °C.", "whole_molecule": {"held_by": "no bond or hydrogen bond, going by distances", "shortest_distances_Å": {"its H to an inhibitor's H": 2.2}, "height_of_its_Ru_above_the_undisturbed_layer's_highest_heavy_atom_Å": 2.0, "bader_charge_of_the_bound_molecule_e": -0.01, "binding_energy_eV": {"r²SCAN+rVV10": -0.44, "rev-vdW-DF2": -0.37, "optB88-vdW": -0.58, "HSE06-D3(BJ)": -0.44, "spread": "0.21 eV (48%)"}, "vibrations": "estimated", "desorption": {"log10_rate_constant_per_second": {"r²SCAN+rVV10": ["at once", "at once", "at once"], "rev-vdW-DF2": ["at once", "at once", "at once"], "optB88-vdW": [12.0, "at once", "at once"], "HSE06-D3(BJ)": ["at once", "at once", "at once"]}}}, "fastest_reaction_by_r²SCAN+rVV10_at_250_C": {"equation": "[C₄H₁₂NSi]* + Ru(tmm)(CO)₃ → [C₄H₁₂NSi]Ru(tmm)(CO)₂* + CO, where the inhibitor's group is in square brackets", "doubts": ["Some of these results are doubtful; see the notes after them."], "sort": "an attack at a lone pair of the inhibitor's N", "lengths_at_its_top_Å": {"Ru–C, parting": 2.77, "Ru–N, forming": 2.93}, "reaction_energy_with_the_by_product_in_the_gas_eV": {"r²SCAN+rVV10": 1.11, "rev-vdW-DF2": 1.19, "optB88-vdW": 0.95, "HSE06-D3(BJ)": 1.14, "spread": "0.24 eV (22%)"}, "desorption_barrier_of_the_by_product_eV": {"r²SCAN+rVV10": 0.22, "rev-vdW-DF2": 0.18, "optB88-vdW": 0.27, "HSE06-D3(BJ)": 0.2, "spread": "0.09 eV (41%)"}, "vibrations": "estimated", "log10_prefactor_per_second_at_250_C": 12.9, "notes_on_the_results": {"doubts": ["Its saddle wasn't followed down to the reactants and the products."]}}}}, "precursor_on_a_layer_with_one_molecule_missing": {"Ru(0001)": {"note": "These take the layer as given, though r²SCAN+rVV10 doesn't show it to stay at 150 or 250 or 350 °C.", "cell": "1.57 nm², with 152 atoms in the slab and its layer, 2×2 k-points and a cutoff of 540 eV", "not_searched": ["No further reaction was searched, since in the learned potential the precursor reacts freely with the face itself."], "whole_molecule": {"held_by": "bonding of its C to the face's Ru, bonding of its O to the face's Ru and bonding of its Ru to the face's Ru", "shortest_distances_Å": {"its C to the face's Ru": 2.04}, "height_of_its_Ru_above_the_undisturbed_layer's_highest_heavy_atom_Å": -2.4, "bader_charge_of_the_bound_molecule_e": -1.74, "binding_energy_eV": {"r²SCAN+rVV10": -3.38, "rev-vdW-DF2": -2.74, "optB88-vdW": -2.5, "spread": "0.88 eV (26%)"}, "vibrations": "estimated", "desorption": {"log10_prefactor_per_second_at_250_C": 19.5, "log10_rate_constant_per_second": {"r²SCAN+rVV10": [-20.5, -12.8, -7.7], "rev-vdW-DF2": [-13.0, -6.7, -2.5], "optB88-vdW": [-10.0, -4.3, -0.5], "spread": [10.5, 8.5, 7.2]}}}}, "Ta₂O₅": {"note": "These take the layer as given, though r²SCAN+rVV10 doesn't show it to stay at 250 or 350 °C.", "whole_molecule": {"held_by": "no bond or hydrogen bond, going by distances", "shortest_distances_Å": {"its C to an inhibitor's H": 2.59}, "height_of_its_Ru_above_the_undisturbed_layer's_highest_heavy_atom_Å": -0.5, "bader_charge_of_the_bound_molecule_e": -0.02, "binding_energy_eV": {"r²SCAN+rVV10": -0.53, "rev-vdW-DF2": -0.41, "optB88-vdW": -0.7, "HSE06-D3(BJ)": -0.56, "ωB97M-V": -0.56, "spread": "0.29 eV (55%)"}, "vibrations": "estimated", "desorption": {"log10_rate_constant_per_second": {"r²SCAN+rVV10": [12.6, "at once", "at once"], "rev-vdW-DF2": ["at once", "at once", "at once"], "optB88-vdW": [10.6, 11.9, 12.8], "HSE06-D3(BJ)": [12.3, "at once", "at once"], "ωB97M-V": [12.2, "at once", "at once"]}}}, "other_reactions": [{"equation": "Ru(tmm)(CO)₃ → Ru(tmm)(CO)₂* + CO", "doubts": ["Some of these results are doubtful; see the notes after them."], "r²SCAN+rVV10": {"reaction_energy_with_the_by_product_in_the_gas_eV": 1.16}, "notes_on_the_results": {"doubts": ["Other bonds changed too, or an inhibitor was pushed up, and the energies include that."]}}, {"equation": "[C₄H₁₂NSi]* + Ru(tmm)(CO)₃ → [C₄H₁₂NSi]Ru(tmm)(CO)₂* + CO, where the inhibitor's group is in square brackets", "doubts": ["Some of these results are doubtful; see the notes after them."], "r²SCAN+rVV10": {"reaction_energy_with_the_by_product_in_the_gas_eV": 0.76}, "notes_on_the_results": {"doubts": ["Its saddle wasn't followed down to the reactants and the products."]}}]}}, "run_times": {"about": "Measured hours of all the calculations that this pair draws on, most of which other records share. A card is a GPU.", "programs": ["dft", "dft", "PET-MAD-S 1.6.0", "dft-python", "simple-dftd3 1.7"], "r²SCAN+rVV10": {"core_hours": 2025.86}, "rev-vdW-DF2": {"core_hours": 232.99}, "optB88-vdW": {"core_hours": 248.52}, "HSE06-D3(BJ)": {"core_hours": 55.37, "card_hours": 0.27}, "ωB97M-V": {"core_hours": 198.13, "card_hours": 0.61}, "searches, and other runs": {"core_hours": 877.37, "card_hours": 0.35}}}